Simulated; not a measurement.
{"formula": "BaFeCr2O8", "space_group": "P-1", "property": "electric field gradients and quadrupole couplings", "method": {"name": "r²SCAN+U (U = 2.5 eV on Fe and 1 eV on Cr)", "program": "dft", "known_error": "In our tests on 74 crystals, none a known magnet or with a U, 83 quadrupole couplings lay typically 10% from the measured ones, but small ones can be far off, and in four salts with nearly degenerate d orbitals Fe's Mössbauer splittings were mostly 1.6 to 3 times too large."}, "notes": ["The gradients are for atoms at rest. Vzz is the tensor's principal value of largest size. A coupling is the size of eQVzz/h, for the isotope's tabulated quadrupole moment Q (Stone, IAEA, INDC(NDS)-0833, 2021). A site's number counts its element's sites in the structure's order.", "The gradients are those of the magnetic state, whose order, uneven filling of the orbitals or slight distortion can give a site a gradient or an asymmetry that the structure's symmetry forbids. Where it makes a site's atoms differ, the largest is given. An NQR line leaves out the hyperfine field of that order, which would split it.", "The remaining notes are on the crystal's structure and ground state.", "In our tests on oxides, the gap in r²SCAN with a U missed measured ones by 0.5 eV on average, and was about as often too wide as too narrow.", "r²SCAN+U can choose the wrong magnetic order, or give one to a crystal that really has none.", "With a U, an order of the d orbitals can distort a crystal far more than it really does."], "caution": "The crystal's structure or ground state is in some doubt; see the notes after the results.", "values": {"sites": {"Ba": {"Vzz_1e21_V_per_m2": -12.5, "asymmetry": 0.06, "isotope": "137Ba", "quadrupole_coupling_size_MHz": 71.3, "highest_NQR_line_MHz": 35.7}, "Fe": {"Vzz_1e21_V_per_m2": 17.4, "asymmetry": 0.13}, "Cr": {"Vzz_1e21_V_per_m2": 1.84, "asymmetry": 0.19, "isotope": "53Cr", "quadrupole_coupling_size_MHz": 6.68, "highest_NQR_line_MHz": 3.36}, "O1": {"Vzz_1e21_V_per_m2": 4.14, "asymmetry": 0.2, "Vzz_axis": "towards a neighbouring Cr", "isotope": "17O", "quadrupole_coupling_size_MHz": 2.56, "highest_NQR_line_MHz": 0.762}, "O2": {"Vzz_1e21_V_per_m2": 4.52, "asymmetry": 0.06, "Vzz_axis": "towards a neighbouring Cr", "isotope": "17O", "quadrupole_coupling_size_MHz": 2.8, "highest_NQR_line_MHz": 0.838}, "O3": {"Vzz_1e21_V_per_m2": 3.0, "asymmetry": 0.14, "Vzz_axis": "along c (towards a neighbouring Cr)", "isotope": "17O", "quadrupole_coupling_size_MHz": 1.85, "highest_NQR_line_MHz": 0.554}, "O4": {"Vzz_1e21_V_per_m2": 4.09, "asymmetry": 0.08, "Vzz_axis": "towards a neighbouring Cr", "isotope": "17O", "quadrupole_coupling_size_MHz": 2.53, "highest_NQR_line_MHz": 0.758}}}, "structure": {"cell": {"a": 5.348, "b": 5.36, "c": 7.268, "alpha": 89.33, "beta": 89.89, "gamma": 60.19}, "sites": [["Ba", "1a", 0, 0, 0], ["Fe", "1b", 0, 0, 0.5], ["Cr", "2i", 0.3316, 0.3373, 0.747], ["O", "2i", 0.1033, 0.2374, 0.6767], ["O", "2i", 0.2294, 0.6699, 0.6789], ["O", "2i", 0.3335, 0.3301, 0.9716], ["O", "2i", 0.3407, 0.8882, 0.3227]], "relaxed_in": "r²SCAN+U (U = 2.5 eV on Fe and 1 eV on Cr)", "starting_structure": "a calculated one from the Alexandria database"}, "ground_state": {"method": "r²SCAN+U", "program": "dft", "energy_above_hull_meV_per_atom": 56, "magnetic_order": "antiferromagnetic", "kind_of_order_is_decided_in_this_method": false}, "notes_on_the_results": {"notes": ["By Löwdin's projections, O1's p orbital along the axis of Vzz holds 1.53 electrons, and the two across it 1.64 each on average; O2's p orbital along the axis of Vzz holds 1.53 electrons, and the two across it 1.65 each on average; O4's p orbital along the axis of Vzz holds 1.53 electrons, and the two across it 1.64 each on average. These counts move charge from anions to cations, so they compare only between sites with like neighbours, and to about 0.03 electron. In our tests an imbalance of under 0.2 electron followed the gradient poorly.", "The remaining notes are on the crystal's structure and ground state.", "The crystal's relaxation began in space group P-3m1 with 12 atoms in the primitive cell, and didn't keep that symmetry.", "The electrons with a U may settle in several states, and this is the lowest that a search found in this cell."]}, "run_times": {"this_property": ["r²SCAN+U single point with electric field gradients (24 atoms, 128 k-points, spin-polarised): 44 s on 16 vCPUs (AMD EPYC).", "r²SCAN+U single point (24 atoms, 128 k-points, spin-polarised): 70 s on 16 vCPUs (AMD EPYC).", "Together these used 30 vCPU-minutes."]}}